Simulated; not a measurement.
{"fragment": "AlHF", "formula": "AlHF", "face": "Ru(0001)", "about": "Part of a network of reactions for the thermal atomic layer deposition of Ru on itself. The slab was cut from the crystal at rev-vdW-DF2's lattice (a = 2.711, c = 4.276 Å), and is 6.4 Å thick, with its lowest 50% of atoms held. In rev-vdW-DF2's tests of this slab with Cl, CO and an adatom, a finer k-mesh than the energies' moved an energy of adsorption by up to 0.01 eV (0.5%), a wider cell (where the site was the same) by 0.01 eV (0.6%), and more held layers by 0.07 eV (3.3%), where the percentages are of those energies' mean size.", "method": "Plane-wave PAW DFT. rev-vdW-DF2 made the structures and vibrations, from starts that learned potentials proposed, and r²SCAN+rVV10, optB88-vdW and RPBE are single points on those structures. optB88-vdW is close kin to rev-vdW-DF2, so their agreement shows little, and RPBE has no dispersion, so it binds large fragments too weakly. A star marks what is adsorbed. Each fragment is alone in its cell on a clean face, where a film that grows is crowded and rough. Energies are electronic, with no zero-point energy unless they say so. The slab is Ru64, with its lowest 32 atoms held, in a cell of 1.02 nm² by 22.5 Å, with a dipole correction. Its k-mesh is 2×2 shifted for structures and 3×3 shifted for energies, which are extrapolated from a Gaussian smearing of 0.2 eV. Each energy had a search for lower electronic states. rev-vdW-DF2's also tested for a magnet, and the other methods have spin only where it found one. Free molecules and solids were relaxed in rev-vdW-DF2 too, in cells and meshes of their own, and each method has one cutoff for them and the slab. Atoms count as bonded within 1.22 times the sum of their covalent radii plus 0.1 Å, and hollows of different stacking aren't told apart. Wavenumbers are with the slab held still, so by the reduced mass the stretch of a bond to one of its atoms is too low, by up to about half where that atom is much the lighter.", "search": "The learned potential PET-MAD relaxed 40 starts, which were made by docking it at random sites. It then tried 16 changes to the lowest. Another learned potential relaxed 96 more starts. DFT relaxed 2 of the proposed structures.", "known_errors": ["Against 9 binding energies of H, O and small molecules on Ru, Rh and Ir, derived from measurements, the mean absolute error was 0.33 eV (29% of the mean size) in rev-vdW-DF2, 0.49 (43%) in r²SCAN+rVV10, 0.33 (29%) in optB88-vdW and 0.29 (25%) in RPBE. In rev-vdW-DF2, all of them were too strong. RPBE's error is mostly that of NH₃ and two alkanes, which it binds too weakly or not at all. In rev-vdW-DF2, 7 differences between them of over 0.2 eV (0.61 on average) were 25% off, and 100% had the right sign. So rev-vdW-DF2 missed our pass mark (0.2 eV and 25%, with differences under 50% off and 85% right in sign). Trends between faces are barely tested. No measured case had a halogen, a precursor or a large ligand, or was on Mo or a compound.", "In all 26 whole reactions that were checked against tabulated enthalpies (of metal halides, carbonyls and RuO₄), all four methods put the way from the gaseous precursor to the film too far uphill, by a mean 1.6 to 1.9 eV a molecule (47% to 57% of the mean size). Their spread doesn't show this error, and how it's shared among the steps is unknown.", "A random 75 early fragments were searched again, about three times as hard and from another seed. In rev-vdW-DF2 that found a state over 0.1 eV lower (3% of a mean formation energy) in 6 of them, by at most 0.8 eV. The larger ones among them had had about 50 to 65 starts on PET-MAD, where later ones have 112."], "first_starts_that_became_something_else_on_PET-MAD": {"AlF* + H*": 10}, "formation_energy_eV": {"reaction": "Al(solid) + HF(g) → AlHF*", "rev-vdW-DF2": -3.39, "r²SCAN+rVV10": -3.64, "optB88-vdW": -3.49, "RPBE": -2.9, "range": "0.74 eV, 22% of their mean size (0.25 eV without RPBE)", "signs": "agree"}, "in_rev-vdW-DF2": {"bonded": "Al to 3 Ru; H to 1 Ru", "bonds_to_the_slab_Å": {"Al1–Ru(s)": [2.48, 2.56, 2.57], "H3–Ru(s)": [1.68]}, "own_bonds_Å": {"Al1–F2": 1.66, "Al1–H3": 1.96}, "bader_charge_e": 0.74, "bader_charges_e": {"Al1": 1.96, "F2": -0.87, "H3": -0.35}, "work_function_eV": {"clean": 5.3, "with_it": 5.74}, "d_band_centre_of_the_bonded_atoms_when_clean_eV": -1.46, "largest_move_of_a_slab_atom_Å": 0.09, "wavenumbers_cm-1": "70 86 127 190 239 354 659 829 1728", "poses_and_their_eV_above_it_on_the_structures_mesh": [["Al to 3 Ru; H to 1 Ru", 0.0], ["Al to 3 Ru; H to 1 Ru", 0.03]], "structure_Å": "Al1 0.00 0.00 1.98; F2 0.00 -0.09 3.64; H3 -0.02 1.94 1.70; Ru(s) -1.41 -0.87 0.02; Ru(s) 1.39 -0.87 0.02; Ru(s) -0.01 1.57 0.06"}, "run_times": ["a search for a fragment's poses with the learned potential PET-MAD (67 atoms): 140 s on 16 vCPUs (AMD EPYC).", "relaxations with a learned potential, and not DFT (67 atoms): 8 s on one shared H100.", "rev-vdW-DF2 relaxation of a slab, 3 runs (64 to 67 atoms): 29 to 48 s each on 16 vCPUs (AMD EPYC).", "rev-vdW-DF2 single point on a slab, with a search for lower electronic states, 3 runs (64 to 67 atoms): 16 to 345 s each on 16 vCPUs (AMD EPYC, Intel Xeon).", "r²SCAN+rVV10 single point on a slab, with a search for lower electronic states, 2 runs (64 to 67 atoms): 130 to 164 s each on 16 vCPUs (AMD EPYC).", "optB88-vdW single point on a slab, with a search for lower electronic states, 2 runs (64 to 67 atoms): 32 to 87 s each on 16 vCPUs (AMD EPYC).", "RPBE single point on a slab, with a search for lower electronic states, 2 runs (64 to 67 atoms): 24 to 53 s each on 16 vCPUs (AMD EPYC, Intel Xeon).", "rev-vdW-DF2 force constants of an adsorbate by finite differences in the DFT code (67 atoms): 221 s on 16 vCPUs (AMD EPYC)."]}